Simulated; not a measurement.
{"formula": "Ba2HfSeS3", "space_group": "Immm", "property": "refractive index and optical absorption", "method": {"name": "r²SCAN+rVV10 by independent particles, moved to HSE06's gap, without excitons, local fields, phonons or spin–orbit coupling", "program": "dft", "known_error": "In our tests on 54 crystals with direct gaps over 1.2 eV, it missed the refractive index measured below the gap by 3% on average, while Abbe numbers were about a quarter too high, and absorption near the edge was often only half the measured."}, "notes": ["The onsets share the error of HSE06's gap. In our tests on 150 semiconductors to which it gave 1 to 4 eV, HSE06 missed the measured gap by 0.3 eV on average, and was up to about 1 eV too narrow in ionic ones."], "caution": "Some of these results are doubtful; see the notes after them.", "structure": {"cell": {"a": 4.929, "b": 5.123, "c": 15.747}, "sites": [["Ba", "4i", 0, 0, 0.3562], ["Hf", "2a", 0, 0, 0], ["Se", "2d", 0.5, 0, 0.5], ["S", "2b", 0, 0.5, 0.5], ["S", "4i", 0, 0, 0.1624]], "relaxed_in": "r²SCAN+rVV10", "starting_structure": "a calculated one from the Alexandria database"}, "values": {"refractive_index_at_long_wavelengths": 2.52, "electronic_permittivity": 6.37, "refractive_index_at_589_nm": 2.74, "refractive_index_at_589_nm_by_polarisation": {"along a": 2.71, "along b": 2.8, "along c": 2.7}, "birefringence_at_long_wavelengths": 0.073, "birefringence_at_589_nm": 0.093, "abbe_number": null, "onset_of_direct_absorption_at_1_per_μm_eV": 1.71, "onset_above_band_gap_eV": 0.19, "onset_of_direct_absorption_at_10_per_μm_eV": 2.82, "direct_absorption_at_589_nm_per_μm": 1.8, "efficiency_of_an_ideal_solar_cell_0.5_μm_thick_by_direct_absorption_percent": 22.9}, "ground_state": {"method": "r²SCAN+rVV10", "program": "dft", "energy_above_hull_meV_per_atom": 79, "magnetic_order": "none"}, "notes_on_the_results": {"notes": ["Every transition is moved up by 0.44 eV, which makes the least direct gap 1.63 eV, as in HSE06. The band gap in HSE06 is 1.52 eV, and without phonons nothing is absorbed between the two.", "The transition across r²SCAN+rVV10's least direct gap, at Γ, is weak: its Kane energy 2|p|²/m is 0.52 eV, as a mean over polarisations (1.6 along a, 0.00 along b and 0.00 along c). The first transition at that point whose mean Kane energy is 1 eV or more lies 0.85 eV higher.", "Some polarisation reaches 1 per μm at 1.66 eV, and at 2.63 eV all of them do, a spread of 0.97 eV. By axis, it is first reached at 1.66 eV along a, 1.77 eV along b and 2.63 eV along c.", "Up to 9 eV, the mean ε₂, smoothed by 0.1 eV, has peaks of 0.62 at 1.9 eV, 9.7 at 3.8 eV, 6.2 at 4.6 eV and 6.8 at 7.4 eV.", "Light of 589 nm lies above the direct gap, so the index there is the real part of a complex one, which we haven't tested and which can change fast with the wavelength. The mean index rises by 0.3040 from 656 to 486 nm, for an Abbe number of 5.7, which doesn't count, since the crystal absorbs at or near those wavelengths.", "Sunlight (AM1.5G) offers 28.3 mA/cm² above the band gap of 1.52 eV, of which a film 500 nm thick on a mirror, with no reflection at its front, absorbs 20.5 by direct transitions. With only the radiative loss of a perfect absorber with that gap, a film's efficiency would be 22.9%.", "Spin–orbit coupling, which is left out, narrows the least direct gap by 0.08 eV, and may move the onsets by as much.", "The remaining notes are on the crystal's structure and ground state.", "At its size, the gap in r²SCAN+rVV10 is typically 20 to 40% too narrow, by our tests, and can be under half the real one."]}, "run_times": {"this_property": ["HSE06 single point with band energies (7 atoms, 72 k-points, bands at 3 k-points): 16 s on 16 vCPUs (AMD EPYC).", "r²SCAN+rVV10 single point with independent-particle optics (7 atoms, 120 k-points, 60-point k-mesh for the optics, 91 bands, k·p interpolation between the k-points): 45 s on 4 vCPUs (AMD EPYC).", "r²SCAN+rVV10 single point with independent-particle optics (7 atoms, 120 k-points, 1 k-point for the optics, 27 empty bands): 27 s on 4 vCPUs (AMD EPYC).", "Together these used 9.1 vCPU-minutes."]}}